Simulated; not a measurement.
{"formula": "TlH5P2O8", "space_group": "C2/c", "property": "band gap under pressure", "method": {"name": "r²SCAN, from cells of slightly less and more volume with the shape and atoms relaxed, at 0 K", "program": "dft", "known_error": "In our tests of r²SCAN on nine mostly stiff crystals without moments, the gap's dE/d ln V was on average 1.0 eV from the measured one and its dE/dP 7 meV per GPa, though a soft crystal's error per GPa can be many times that."}, "notes": ["The slopes leave out spin–orbit coupling, which can change them.", "The remaining notes are on the crystal's structure and ground state.", "The gap in r²SCAN is typically 20 to 30% too narrow, by our tests.", "With spin–orbit coupling a gap in r²SCAN is usually too narrow, so it needn't be nearer the real one than the gap without."], "caution": "Some of these results are doubtful; see the notes after them.", "structure": {"cell": {"a": 10.198, "b": 7.78, "c": 9.594, "beta": 102.09}, "sites": [["Tl", "4a", 0, 0, 0], ["H", "4e", 0, 0.3015, 0.25], ["H", "8f", 0.1598, 0.4578, 0.4806], ["H", "8f", 0.1812, 0.268, 0.8228], ["P", "8f", 0.1831, 0.4434, 0.1965], ["O", "8f", 0.0801, 0.2979, 0.1752], ["O", "8f", 0.1516, 0.4164, 0.5773], ["O", "8f", 0.1787, 0.1371, 0.8173], ["O", "8f", 0.1922, 0.4631, 0.8364]], "relaxed_in": "r²SCAN", "starting_structure": "a measured one from the Crystallography Open Database"}, "values": {"gap_slope_with_pressure_meV_per_GPa": null, "gap_slope_with_log_volume_eV": null, "least_direct_gap_slope_with_log_volume_eV": -6.3, "hydrostatic_bulk_modulus_GPa": 20.2}, "ground_state": {"method": "r²SCAN", "program": "dft", "energy_above_hull_meV_per_atom": 0, "band_gap_eV": 5.77, "band_gap_with_spin_orbit_eV": 5.32, "magnetic_order": "none"}, "notes_on_the_results": {"notes": ["With 2% less and more volume (steps of 0.02 in ln V), and the shape and atoms relaxed, the pressure changes by +0.42 and −0.39 GPa, which is a bulk modulus of 20.2 GPa. Each 1% of volume changes a by 0.42%, b by 0.36% and c by 0.17%, and the angles too.", "The r²SCAN gap changes by +79 meV when squeezed and by −132 meV when stretched. Those make no single slope, as the bottom of the conduction bands moves to another k-point when squeezed. The squeezed side alone gives a dE/d ln V of −3.95 eV and the stretched side −6.59, and neither counts as a result.", "The least direct gap changes by +120 meV when squeezed and by −132 meV when stretched, so its dE/d ln V is −6.30 eV and its dE/dP is 312.0 meV per GPa.", "Its elastic constants didn't settle whether the structure is mechanically stable, and these results are for it with its symmetry kept."]}, "run_times": {"this_property": ["r²SCAN relaxation in a fixed cell, 7 runs (32 atoms, 108 k-points): from 10 s (1 step) to 39 s (8 steps) on 16 vCPUs (AMD EPYC), summing to 3.1 min.", "r²SCAN single point with band energies, 3 runs (32 atoms, 30 k-points): from 7 s (bands at 34 k-points) to 11 s (bands at 46 k-points) on 16 vCPUs (AMD EPYC), summing to 27 s.", "Together these used 56 vCPU-minutes."]}}